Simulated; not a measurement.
{"material": "amorphous Ge₂₅Ga₁₉Se₄₆Te₁₀", "nominal_atomic_percent": {"Ga": 19.0, "Ge": 25.0, "Se": 46.0, "Te": 10.0}, "how_its_cells_were_made": "A learned potential (a NEP) cooled 6 melts of about 100 atoms (starting temperature 1200 K) at 0.7 K/ps, under 0.3 GPa, and another, PET-MAD, annealed them. VASP, in r²SCAN+rVV10 without spin, then relaxed each glass's atoms and volume at 0 K. The melts were cooled under a load, which was chosen to bring six trial glasses near their measured densities. So fast a quench leaves more disorder than a real glass has, and the composition may really crystallise or unmix.", "cell": "Number 3 of 6. One cell's values scatter about the glass's.", "atoms_in_the_cell": {"Ga": 18, "Ge": 24, "Se": 44, "Te": 10}, "structure": {"method": "A learned potential's quench, last relaxed in r²SCAN+rVV10 by our DFT code.", "cubic_cell_side_angstrom": 13.885, "positions_angstrom": {"Ga": [[2.32, 10.66, 0.95], [11.83, 2.35, 8.82], [4.59, 13.7, 13.45], [3.56, 13.05, 3.39], [12.06, 11.43, 0.44], [1.91, 2.65, 12.17], [10.19, 10.63, 3.58], [4.45, 0.64, 9.87], [1.5, 1.5, 1.33], [12.34, 5.17, 5.62], [8.27, 2.02, 13.8], [8.27, 1.73, 9.86], [1.38, 5.63, 2.61], [4.37, 8.98, 7.26], [9.49, 3.28, 3.63], [9.67, 5.37, 8.48], [10.71, 4.09, 11.62], [8.24, 11.8, 13.75]], "Ge": [[13.4, 3.83, 0.01], [8.34, 5.52, 1.13], [10.16, 12.6, 10.5], [7.82, 8.62, 11.81], [12.55, 9.94, 11.05], [11.26, 12.82, 7.18], [4.31, 6.89, 13.58], [3.51, 10.83, 4.44], [4.73, 1.35, 6.26], [10.06, 7.31, 12.55], [2.29, 6.94, 10.55], [8.01, 8.87, 6.04], [13.51, 8.51, 13.2], [12.4, 1.09, 4.52], [10.5, 8.61, 6.71], [11.86, 10.43, 7.8], [6.09, 6.23, 8.19], [7.06, 11.71, 3.48], [5.39, 3.9, 8.5], [2.94, 3.62, 8.3], [13.53, 8.68, 3.32], [6.21, 8.15, 9.78], [9.3, 13.71, 2.7], [5.6, 3.42, 2.1]], "Se": [[3.55, 2.01, 0.05], [6.66, 9.83, 8.0], [3.9, 8.85, 9.66], [1.34, 4.88, 12.8], [11.4, 9.16, 0.52], [4.34, 12.01, 1.28], [1.38, 0.08, 3.16], [12.1, 7.43, 11.22], [4.09, 12.76, 11.38], [8.96, 5.57, 10.79], [0.28, 3.45, 2.3], [6.38, 3.0, 6.55], [9.66, 1.91, 11.82], [4.61, 6.74, 6.43], [6.95, 0.05, 0.35], [4.25, 5.63, 11.56], [10.37, 12.73, 12.97], [11.22, 4.82, 13.85], [6.02, 2.52, 10.43], [13.81, 1.49, 13.24], [10.26, 10.29, 9.81], [7.43, 4.67, 3.39], [2.23, 9.39, 2.94], [6.82, 3.93, 13.72], [2.25, 1.84, 9.9], [6.96, 10.83, 12.01], [12.67, 3.94, 10.34], [11.62, 12.4, 2.67], [8.14, 13.27, 9.48], [11.65, 6.53, 7.61], [10.91, 8.46, 4.28], [2.65, 10.46, 6.57], [13.19, 13.03, 5.8], [5.34, 0.63, 4.1], [4.91, 13.47, 7.8], [8.79, 11.41, 5.39], [1.61, 5.47, 8.6], [9.56, 2.88, 8.13], [11.05, 5.05, 3.65], [8.45, 10.33, 1.8], [10.05, 1.97, 1.55], [2.6, 2.39, 6.28], [8.06, 6.05, 6.88], [13.67, 6.98, 1.42]], "Te": [[0.68, 6.61, 5.0], [6.72, 7.67, 0.32], [3.04, 9.01, 12.95], [0.56, 12.01, 13.44], [12.38, 13.73, 9.67], [0.23, 9.71, 8.93], [3.99, 5.86, 2.15], [13.14, 2.85, 6.57], [5.68, 9.46, 4.11], [9.6, 1.09, 5.09]]}}, "density": {"method": "The volume that VASP's r²SCAN+rVV10 gave after the learned potential's quench.", "known_error": "It was about 4% under the measured density in 32 chalcogenide glasses and films.", "g_per_cm3": 4.81}, "thermal_conductivity": {"method": "Calculated by the harmonic theory of Allen and Feldman, in r²SCAN+rVV10 without spin, by our plane-wave PAW DFT code. That relaxed the cell's atoms again at its volume, to 0.003 eV/Å, and found its force constants by perturbation theory, at 420 eV and Γ. They were interpolated to 4×4×4 wavevectors, with the long-ranged forces of the Born charges. A mode's diffusivity sums its couplings to the others by the heat flux, and we gave that sum's delta function a Gaussian's standard deviation of 0.45 meV, which is four spacings of the lower half of the modes. The modes have Bose–Einstein statistics, and the structure is frozen at every temperature. Anharmonicity, the long free paths of sound waves, any electrons' heat and a film's interfaces are left out.", "known_error": "It usually reads low, and it failed its check on changes. For about 35 chalcogenide glasses and films at room temperature, it gave a median of about 0.75 of the measured value, and 0.6 to 1.15 for eight in ten. Most bulk selenides read about 0.7, as did Ge₂Sb₂Te₅, the best-measured film, while one laboratory's films and two Te-rich glasses mostly read high. It followed the changes among bulk Ge–Ga–Se glasses, but among like tellurides it did worse than assuming none. Other temperatures are unchecked, and many such glasses soften or crystallise below 600 K.", "at_300_k_w_per_m_k": 0.197, "along_x_y_and_z_at_300_k_w_per_m_k": [0.178, 0.213, 0.201], "by_temperature_w_per_m_k": {"100 K": 0.173, "150 K": 0.187, "200 K": 0.193, "250 K": 0.196, "300 K": 0.197, "400 K": 0.199, "500 K": 0.2, "600 K": 0.2}}, "dielectric_response": {"method": "Perturbation theory in r²SCAN+rVV10 by our DFT code, on one shifted k-point, with the ions' part from the harmonic modes at Γ. One soft mode can dominate that part in a cell.", "known_error": "These weren't checked against measurements, and defect levels in a quenched cell's gap can inflate them. In 99 chalcogenide cells the electronic constant was a median 6% above that of a method in VASP, and the static one 9%. In this cell, the program warned that the k-points may be too few for this response.", "electronic_dielectric_constant": 9.43, "static_dielectric_constant": 15.4, "mean_born_charges_e": {"Ga": 2.62, "Ge": 2.08, "Se": -1.84, "Te": -1.61}}, "run_times": ["r²SCAN+rVV10 relaxation, perturbation theory with a field and Allen–Feldman sums in our DFT code (96 atoms): 2,024 s on 16 vCPUs (AMD EPYC)."]}